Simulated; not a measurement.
{"formula": "CaV4O10", "space_group": "Pmm2", "property": "pair of antisites", "of": {"defect": "Ca and V on each other's sites", "charge": 0}, "method": {"name": "r²SCAN+U (U = 1 eV on V) supercell, relaxed in a fixed cell", "program": "dft", "known_error": "It wasn't checked against measurement; in our tests larger cells changed it by up to 0.52 eV, and may change it by more where the two atoms aren't neighbours or leave their sites."}, "notes": ["Two nearby atoms of unlike elements, from among Ca and V, were exchanged in an antiferromagnetic supercell of 120 atoms that repeats every 12.0 Å, and all atoms were relaxed in the fixed cell.", "Only the neutral defect was calculated, though in a crystal with a gap a charged one may cost less.", "An element's sites are numbered in the order in which the structure lists them.", "The remaining notes are on the crystal's structure and ground state.", "r²SCAN+U can choose the wrong magnetic order, or give one to a crystal that really has none.", "A U can give moments to a compound with one d electron that really has none, as it does the metal SrVO₃, and VO₂, whose ions really pair.", "With a U, an order of the d orbitals can distort a crystal far more than it really does."], "caution": "Some of these results are doubtful; see the notes after them.", "structure": {"cell": {"a": 3.578, "b": 11.288, "c": 4.811}, "sites": [["Ca", "1a", 0, 0, 0], ["V", "2g", 0, 0.3491, 0.2209], ["V", "2h", 0.5, 0.1553, 0.4619], ["O", "1b", 0, 0.5, 0.3258], ["O", "1c", 0.5, 0, 0.31], ["O", "2g", 0, 0.1768, 0.3202], ["O", "2g", 0, 0.35, 0.8939], ["O", "2h", 0.5, 0.1276, 0.798], ["O", "2h", 0.5, 0.3217, 0.3333]], "relaxed_in": "r²SCAN+U (U = 1 eV on V)", "starting_structure": "a calculated one from the Alexandria database"}, "values": {"energy_to_exchange_two_nearby_atoms_eV": 1.81}, "ground_state": {"method": "r²SCAN+U", "program": "dft", "energy_above_hull_meV_per_atom": 39, "magnetic_order": "antiferromagnetic"}, "notes_on_the_results": {"notes": ["The cheapest pair is Ca–V1 (4.08 Å), whose exchange takes 1.81 eV.", "The mean distance to the atoms that were nearest to each site goes from 2.46 to 2.37 Å with V on Ca's site (8 O, which end at 1.59 to 3.19 Å) and from 1.57 to 3.67 Å with Ca on V1's site (1 O). Those atoms are each site's nearest before the swap, and needn't be so afterwards. The distances that shorten by 0.4 Å or more, to under 3.6 Å, are 1 O–V from 2.49 to 1.59 Å, 1 O–V from 3.51 to 1.62 Å, 2 O–V from 2.52 to 2.01 Å, 1 Ca–O from 3.74 to 2.42 Å, 1 Ca–O from 5.35 to 2.47 Å, 1 O–V from 5.06 to 2.95 Å and 19 more, which may include new bonds. In all, 4 O move by 0.6 to 3.1 Å.", "The exchanged atoms' moments: V +0.7 μB, against +0.0 on its own site. Each is counted in a sphere whose size follows the atom's shortest bond, so part of a change can come from that. It has a net moment of 2.00 μB. The crystal's gap in r²SCAN+U is 0.32 eV, and the swap leaves no level deep in it, and no free electrons or holes.", "With a U, electrons can settle in several states. Those beside the swap weren't fully searched, and no start moved an electron between atoms, so a lower state may have been missed.", "A learned potential (PET-OMat) gave DFT its first guess. It also pushed the atoms around this pair to look for other minima, and the lowest that it reached in that way led DFT to a higher form. Also relaxed: Ca–V1 (4.08 Å) from a pushed guess, 0.04 eV higher. Further pairs were relaxed only with that potential, which puts Ca–V2 (3.60 Å) and Ca–V2 (3.35 Å) higher, though it can misrank them.", "The remaining notes are on the crystal's structure and ground state.", "The crystal's relaxation began in space group Amm2 with 15 atoms in the primitive cell, and didn't keep that symmetry.", "Learned potentials relaxed some other structures of this formula and put them higher, and DFT didn't calculate them, so one may still be lower."]}, "run_times": {"this_property": ["The learned potential PET-OMat, relaxations of a supercell with an antisite pair (120 atoms, 3 defect positions): 6.3 min on 16 vCPUs (AMD EPYC).", "r²SCAN+U relaxation in a fixed cell, 3 runs (120 atoms, 8 k-points, spin-polarised): from 6.1 min (8 steps) to 17 min (21 steps) on 16 vCPUs (AMD EPYC), summing to 36 min.", "r²SCAN+U single point, 8 runs (spin-polarised): from 52 s (30 atoms, 32 k-points) to 9.1 min (120 atoms, 30 k-points) on 16 vCPUs, summing to 37 min.", "Together these used 21 vCPU-hours.", "Its runs, timed or not, include those on the perfect crystal."]}}